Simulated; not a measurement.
{"formula": "BaPtSb", "space_group": "I4_1md", "property": "optical response and colour of a metal", "method": {"name": "r²SCAN+rVV10", "program": "dft", "known_error": "In our tests on 21 metals, its reflectance near 633 nm missed the measured one by 4 percentage points in the median, but by 19 to 28 in copper, TiN and AuAl₂, and in an earlier test by 38 in VN."}, "notes": ["The spectrum is that of independent particles, without local fields or spin–orbit coupling. The free electrons' damping isn't calculated, but taken as 0.1 eV. The transitions between bands are smeared by 0.1 eV, and their lifetimes, which would smooth peaks and dips, are left out.", "A reflectance is a flat surface's at normal incidence, and the colour is that of its mirror reflection in daylight. They and ε are means over polarisations. The film is free-standing and has that mean ε, and the sunlight is AM1.5G. The sphere is far smaller than the wavelength, and a value for a range is a mean over photon energy. The dip is the lowest clear local minimum from 390 to 750 nm, and its place is only rough.", "The lowest plasmon is taken as the first energy at which ε₁ rises through zero with an ε₂ under 2, or under 5 if that zero is sharp. The strongest peak of energy loss can lie far higher. Over 8 eV ε₁ often grazes zero, so the plasmon can be many eV wide, and another zero could have counted. Its energy hasn't been tested against measurement."], "structure": {"cell": {"a": 4.659, "c": 15.854}, "sites": [["Ba", "4a", 0, 0, 0], ["Pt", "4a", 0, 0, 0.414], ["Sb", "4a", 0, 0, 0.5814]], "relaxed_in": "r²SCAN+rVV10", "starting_structure": "a calculated one from the Alexandria database"}, "values": {"unscreened_plasma_energy_of_free_electrons_eV": 3.11, "least_unscreened_plasma_energy_over_polarisations_eV": 2.65, "polarisation_of_plasmon_and_onset": "across c", "lowest_plasmon_eV": 11.99, "interband_onset_eV": null, "reflectance_percent": {"450 nm": 30, "550 nm": 40, "633 nm": 43, "650 nm": 46}, "permittivity_at_633_nm": {"ε1": -3.1, "ε2": 8.3}, "dip_in_reflectance": {"wavelength_nm": 430, "reflectance_percent": 29}, "interband_ε2": {"0.5 eV": 19, "0.75 eV": 22, "1 eV": 16, "1.25 eV": 12, "1.5 eV": 16, "2 eV": 7.5, "3 eV": 6.3, "5 eV": 6.5}, "plasmonic_quality_−ε1/ε2_at_633_nm": 0.38, "colour_CIELAB": {"L*": 70, "a*": -1, "b*": 11, "C*": 11}, "sunlight_absorbed_by_an_opaque_piece_percent": 56, "daylight_through_a_10_nm_film_percent": 49, "width_of_hyperbolic_range_eV": 0.0, "absorption_of_a_small_sphere_in_water_um2_per_um3": {"400 to 700 nm": 21, "700 to 1350 nm": 8.5}, "mean_interband_ε2_from_800_to_2500_nm": 17}, "ground_state": {"method": "r²SCAN+rVV10", "program": "dft", "energy_above_hull_meV_per_atom": 0, "magnetic_order": "none"}, "notes_on_the_results": {"notes": ["The free electrons' plasma energy is 3.11 eV (3.3 across c and 2.6 along c). The plasmon is given for light polarised across c, where the crystal conducts best. That polarisation's ε₁ first rises through zero at 1.14 eV, but with an ε₂ of 7.9 that is too damped to count as a plasmon. The lowest zero that is sharp, or has little loss, is the plasmon at 11.99 eV.", "Up to 8 eV, the mean ε₂ of the transitions between bands has local peaks of 26 at 0.6 eV, 17 at 1.7 eV and 8.5 at 3.3 eV. For light polarised across c, the ε₂ of the transitions between bands is already over 1 at 0.3 eV, the lowest energy that is looked at, so no onset is given. A clear window, in which it stays under 1 just above the plasmon, is looked for only where the plasmon lies under 5 eV.", "At 633 nm, by axis, ε is 3.2 + 6.0i across c and −16 + 13i along c. Depending on the polarisation, it reflects 27% across c and 75% along c, a contrast of 48 points.", "Between 0.5 and 5 eV, a small sphere of it in water absorbs with its most prominent peak at 2.64 eV, where its cross-section for each volume is 29 μm² per μm³ and ε is −1.4 + 5.1i for the polarisation that absorbs most. By 5 eV that cross-section has risen further, to 48. The sphere's plasmon needs ε₁ near −3.5 and a small ε₂.", "From 1.57 eV to 2.75 eV, ε₁ is negative for one polarisation and positive for another, and that is the widest of several such stretches. But to count as hyperbolic it has to be larger in size than ε₂ in both, and no such range is 0.05 eV wide. Within that stretch it comes nearest at 2.04 eV, where ε is 4.7 + 6.5i across c and −11 + 9.6i along c."]}, "run_times": {"this_property": ["r²SCAN+rVV10 single point with independent-particle optics (6 atoms, 400 k-points, 200-point k-mesh for the optics, 112 bands, k·p interpolation between the k-points): 58 s on 4 vCPUs (AMD EPYC)."]}}